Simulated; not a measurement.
{"formula": "Sr3Fe3TaSi2O14", "space_group": "P321", "property": "phonon spectrum", "method": {"name": "harmonic phonons by finite displacements in r²SCAN+U", "program": "The DFT code for the forces and phonopy 4.13 for the interpolation, with our own scripts for the force constants and sums", "known_error": "In our tests of r²SCAN on magnetic insulators, mostly with a U, the highest optical frequency at Γ, without any longitudinal shift, was typically 1% from the measured one and at worst 35% (17 crystals), and the entropy, which lacks the spins' part, up to 22% too low (4)."}, "notes": ["The force constants are from frozen waves at 6 distinct wavevectors, on a superlattice that is at least 10 Å across.", "Its magnetic state has less symmetry than its space group, as has any distortion that comes with it, which can split modes, and where it makes two kinds of one named point, the softer is listed.", "The LO–TO splitting is from Born charges and ε∞ found by perturbation theory with PBEsol+U, on the crystal as relaxed in PBEsol+U, with a U of 3.5 eV on Fe, so the longitudinal modes and the highest frequency are less sure than the rest.", "The optical frequencies at Γ are without the shift of the longitudinal modes.", "The sums over the modes are given whether or not the crystal survives to each temperature, and leave out anharmonicity, thermal expansion and the spins' part.", "The forces are those of its calculated ferrimagnetic order at 0 K.", "An instability between the calculated wavevectors could be missed, as could a weak one to a uniform strain.", "The Debye temperature is that of a Debye spectrum with the same mean frequency, and can lie far from the usual one, which rests on the sound waves.", "The dispersion's lines are in the reciprocal axes of the conventional cell, and run from Γ up to the wave that doubles the primitive cell. A point with * is interpolated, which is least sure for the lowest branches, and can make a real mode imaginary. At ζ = 0 the longitudinal modes have their shift for that direction. The moments make some equivalent directions unlike. Each line is only one of those, and its indices don't say which.", "The values leave out spin–orbit coupling.", "The remaining notes are on the crystal's structure and ground state.", "In our tests on oxides, the gap in r²SCAN with a U missed measured ones by 0.5 eV on average, and was about as often too wide as too narrow.", "r²SCAN+U can choose the wrong magnetic order, or give one to a crystal that really has none."], "caution": "The crystal's structure or ground state is in some doubt; see the notes after the results.", "values": {"has_imaginary_modes": false, "highest_frequency_cm-1": 1018, "optical_frequencies_at_gamma_cm-1": [48, 73, 83, 83, 93, 94, 115, 115, 124, 124, 131, 132, 139, 149, 149, 179, 179, 184, 188, 188, 191, 231, 233, 234, 243, 250, 251, 254, 275, 276, 281, 298, 298, 323, 323, 345, 424, 425, 442, 442, 471, 472, 509, 510, 511, 538, 538, 546, 554, 583, 583, 588, 592, 621, 623, 651, 652, 789, 846, 846, 874, 879, 903, 905, 980, 987], "highest_longitudinal_frequency_at_gamma_cm-1": 1008, "frequencies_at_zone_boundary_cm-1": {"M": [43, 49, 49, 58, 74, 80, 85, 91, 99, 109, 113, 118, 132, 134, 136, 147, 150, 160, 169, 175, 186, 188, 189, 204, 224, 224, 233, 242, 249, 263, 264, 271, 280, 283, 298, 302, 316, 322, 345, 428, 430, 433, 461, 478, 479, 513, 529, 532, 540, 547, 549, 564, 569, 572, 589, 589, 624, 648, 657, 660, 789, 845, 876, 878, 881, 899, 949, 983, 984], "L": [58, 62, 83, 87, 88, 96, 100, 104, 107, 109, 110, 120, 128, 131, 136, 144, 152, 156, 162, 171, 176, 179, 186, 193, 198, 200, 215, 222, 231, 246, 266, 270, 290, 290, 304, 317, 328, 333, 353, 430, 441, 446, 448, 463, 474, 498, 514, 515, 542, 542, 545, 546, 564, 586, 588, 611, 611, 632, 673, 687, 806, 848, 867, 875, 881, 891, 910, 1001, 1008], "A": [72, 72, 83, 83, 89, 89, 94, 98, 105, 106, 115, 121, 122, 132, 137, 137, 151, 158, 159, 169, 174, 174, 185, 196, 197, 209, 222, 223, 231, 240, 258, 279, 287, 288, 319, 320, 326, 326, 358, 433, 433, 440, 440, 479, 479, 496, 507, 507, 544, 544, 549, 554, 554, 566, 605, 605, 615, 668, 671, 681, 808, 847, 848, 876, 882, 897, 898, 998, 1018]}, "dispersion_cm-1": {"(ζ, 0, 0)": {"ζ = 0": [0, 0, 0, 48, 73, 83, 90, 93, 95, 115, 117, 124, 124, 131, 132, 139, 149, 154, 179, 184, 186, 188, 191, 208, 231, 233, 236, 243, 250, 252, 254, 275, 280, 281, 298, 301, 323, 327, 345, 425, 442, 442, 459, 471, 475, 509, 511, 537, 538, 540, 546, 554, 583, 584, 588, 592, 623, 649, 652, 659, 789, 846, 873, 874, 879, 905, 944, 980, 987], "ζ = 1/4*": [28, 31, 48, 58, 67, 79, 82, 92, 102, 107, 113, 120, 129, 131, 136, 142, 153, 159, 171, 179, 183, 185, 196, 213, 222, 229, 236, 243, 245, 252, 260, 275, 280, 284, 300, 305, 317, 323, 345, 427, 436, 437, 460, 475, 477, 511, 516, 535, 539, 546, 547, 557, 577, 580, 588, 591, 624, 648, 653, 659, 789, 846, 875, 876, 879, 903, 946, 981, 986], "ζ = 1/2": [43, 48, 51, 59, 74, 80, 83, 91, 99, 109, 112, 118, 132, 133, 136, 147, 150, 160, 169, 175, 186, 188, 188, 203, 223, 225, 234, 242, 248, 264, 266, 271, 278, 283, 296, 302, 317, 322, 345, 428, 430, 433, 461, 478, 479, 513, 529, 531, 540, 548, 549, 563, 570, 572, 589, 589, 626, 648, 656, 658, 789, 845, 876, 877, 879, 901, 949, 983, 984]}, "(ζ, ζ, 0)": {"ζ = 0": [0, 0, 0, 48, 73, 83, 90, 93, 95, 115, 117, 124, 124, 131, 132, 139, 149, 154, 179, 184, 186, 188, 191, 208, 231, 234, 236, 243, 250, 252, 254, 276, 279, 281, 298, 301, 323, 327, 345, 425, 442, 442, 459, 471, 475, 509, 511, 537, 538, 540, 546, 554, 583, 584, 588, 592, 623, 649, 651, 658, 789, 846, 873, 874, 879, 905, 943, 980, 987], "ζ = 1/3*": [32, 35, 43, 67, 80, 81, 93, 94, 96, 115, 116, 123, 128, 136, 137, 137, 150, 158, 158, 178, 179, 186, 197, 198, 229, 232, 233, 248, 249, 260, 268, 269, 282, 284, 284, 297, 321, 322, 346, 429, 431, 432, 461, 478, 479, 513, 534, 534, 539, 549, 550, 563, 564, 571, 589, 589, 635, 637, 657, 658, 789, 842, 876, 876, 893, 895, 947, 984, 984], "ζ = 1/2": [43, 49, 49, 58, 74, 80, 85, 91, 99, 109, 113, 118, 132, 134, 136, 147, 150, 160, 169, 175, 186, 188, 189, 204, 224, 224, 233, 242, 249, 263, 264, 271, 280, 283, 298, 302, 316, 322, 345, 428, 430, 433, 461, 478, 479, 513, 529, 532, 540, 547, 549, 564, 569, 572, 589, 589, 624, 648, 657, 660, 789, 845, 876, 878, 881, 899, 949, 983, 984]}, "(0, 0, ζ)": {"ζ = 0": [0, 0, 0, 71, 81, 83, 83, 93, 94, 115, 115, 124, 126, 131, 132, 149, 149, 151, 179, 179, 184, 188, 188, 191, 231, 233, 234, 245, 251, 254, 272, 275, 276, 298, 298, 309, 323, 323, 345, 424, 425, 442, 442, 471, 472, 510, 511, 515, 537, 538, 554, 582, 583, 583, 592, 621, 623, 651, 652, 689, 789, 846, 846, 877, 879, 903, 905, 987, 1008], "ζ = 1/4*": [45, 46, 78, 80, 85, 91, 94, 95, 104, 107, 114, 122, 122, 125, 135, 146, 154, 155, 160, 165, 176, 177, 188, 198, 210, 224, 229, 232, 236, 243, 272, 283, 286, 289, 307, 315, 321, 329, 353, 425, 433, 440, 442, 480, 480, 496, 505, 514, 538, 541, 552, 563, 570, 574, 601, 609, 619, 660, 668, 685, 799, 846, 847, 876, 881, 900, 902, 993, 1013], "ζ = 1/2": [72, 72, 83, 83, 89, 89, 94, 98, 105, 106, 115, 121, 122, 132, 137, 137, 151, 158, 159, 169, 174, 174, 185, 196, 197, 209, 222, 223, 231, 240, 258, 279, 287, 288, 319, 320, 326, 326, 358, 433, 433, 440, 440, 479, 479, 496, 507, 507, 544, 544, 549, 554, 554, 566, 605, 605, 615, 668, 671, 681, 808, 847, 848, 876, 882, 897, 898, 998, 1018]}}, "density_of_states": {"bin_width_cm-1": 100, "percent_of_modes": [12, 23, 16, 7, 9, 14, 7, 1, 8, 4, 1]}, "mean_frequency_cm-1": 385, "mean_frequency_by_element_cm-1": {"Sr": 128, "Fe": 269, "Ta": 164, "Si": 577, "O": 453}, "debye_temperature_of_the_mean_frequency_K": 738, "widest_gap_cm-1": 97, "branch_groups": [{"branches": 38, "range_cm-1": [0, 334], "kinetic_energy_percent": {"O": 46, "Sr": 24, "Fe": 18}}, {"branches": 1, "range_cm-1": [345, 358], "kinetic_energy_percent": {"O": 66, "Fe": 25}}, {"branches": 6, "range_cm-1": [424, 482], "kinetic_energy_percent": {"O": 88}}, {"branches": 15, "range_cm-1": [496, 692], "kinetic_energy_percent": {"O": 80}}, {"branches": 1, "range_cm-1": [789, 808], "kinetic_energy_percent": {"O": 95}}, {"branches": 6, "range_cm-1": [842, 949], "kinetic_energy_percent": {"O": 75, "Si": 24}}, {"branches": 2, "range_cm-1": [980, 1018], "kinetic_energy_percent": {"O": 55, "Si": 45}}], "zero_point_energy_meV_per_atom": 71.5, "vibrational_free_energy_meV_per_atom": {"50 K": 71, "100 K": 69, "200 K": 59, "298 K": 41, "600 K": -49, "1000 K": -222}, "vibrational_entropy_J_per_K_mol_atoms": {"50 K": 1.9, "100 K": 6.1, "200 K": 14.1, "298 K": 20.7, "600 K": 35.3, "1000 K": 47.3}, "isochoric_heat_capacity_J_per_K_mol_atoms": {"50 K": 3.8, "100 K": 8.6, "200 K": 14.7, "298 K": 18.3, "600 K": 22.7, "1000 K": 24.0}, "isochoric_specific_heat_at_298_K_J_per_g_K": 0.473, "mean_on_site_force_constant_N_per_m": {"Sr": 103, "Fe": 333, "Ta": 477, "Si": 716, "O": 254}, "rms_displacement_along_one_axis_at_298_K_Å": {"Sr": 0.095, "Fe": 0.086, "Ta": 0.081, "Si": 0.082, "O": 0.111}, "rms_displacement_along_one_axis_at_0_K_Å": {"Sr": 0.042, "Fe": 0.042, "Ta": 0.031, "Si": 0.044, "O": 0.061}, "rms_displacement_by_axis_at_298_K_Å": {"Sr": {"c": 0.09, "perpendicular to c": 0.098}, "Fe": {"c": 0.081, "perpendicular to c": 0.088}, "Ta": {"c": 0.068, "perpendicular to c": 0.087}, "Si": {"c": 0.078, "perpendicular to c": 0.084}, "O": {"c": 0.103, "perpendicular to c": 0.114}}}, "structure": {"cell": {"a": 8.33, "c": 5.141}, "sites": [["Sr", "3e", 0.43, 0, 0], ["Fe", "3f", 0.751, 0, 0.5], ["Ta", "1a", 0, 0, 0], ["Si", "2d", "1/3", "2/3", 0.4606], ["O", "2d", "1/3", "2/3", 0.7718], ["O", "6g", 0.0859, 0.2191, 0.77], ["O", "6g", 0.1671, 0.6922, 0.3288]], "relaxed_in": "r²SCAN+U (U = 2.5 eV on Fe)", "starting_structure": "a calculated one from the Materials Cloud three-dimensional crystals database, as copied in the data set Massive Atomic Diversity"}, "ground_state": {"method": "r²SCAN+U", "program": "dft", "energy_above_hull_meV_per_atom": 10, "magnetic_order": "ferrimagnetic", "kind_of_order_is_decided_in_this_method": false}, "notes_on_the_results": {"notes": ["The zone's boundary is listed only where a wave doubles the cell. The softest mode there has 52% of its kinetic energy on O and 34% on Ta. O moves furthest.", "The remaining notes are on the crystal's structure and ground state.", "The magnetic order is undecided, since most of the net moment is that of Fe spins, alone or in chains or layers, on which the other spins' couplings largely cancel, and no order was obtained that differs only in that these alternate.", "A non-collinear magnetic order, of which none was calculated, is likely to be lower.", "In its magnetic order, a distortion shifts atoms by up to 0.01 Å, which is averaged out in the structure that is given."]}, "run_times": {"this_property": ["r²SCAN+U single point, 317 runs (spin-polarised): from 18 s (23 atoms, 64 k-points) to 88 s (46 atoms, 32 k-points) on 16 vCPUs (AMD EPYC), summing to 5.0 h.", "PBEsol+U single point (23 atoms, 32 k-points, spin-polarised): 28 s on 4 vCPUs (AMD EPYC).", "PBEsol+U single point (23 atoms, 120 k-points, spin-polarised): 21 s on 16 vCPUs (AMD EPYC).", "PBEsol+U relaxation (23 atoms, 32 k-points, spin-polarised, 6 steps): 17 s on 16 vCPUs (AMD EPYC).", "PBEsol+U single point with band energies, 2 runs (23 atoms, 120 k-points, spin-polarised): 28 s (bands at 33 k-points) and 65 s (bands at 90 k-points) on 16 vCPUs.", "PBEsol+U DFPT permittivity and Born charges with their ground state (23 atoms, 48 k-points, 360-point k-mesh for the field's response in a reduced basis, spin-polarised): 9.7 min on 32 vCPUs (AMD EPYC).", "phonopy, phonon spectrum and thermal properties from given force constants (23 atoms): 8 s on 4 vCPUs (AMD EPYC).", "phonopy, phonon density of states from given force constants (23 atoms): 4 s on 4 vCPUs (AMD EPYC).", "phonopy, phonon dispersion from given force constants (23 atoms): 1 s on 4 vCPUs (AMD EPYC).", "Together these used 86 vCPU-hours."]}}